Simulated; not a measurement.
{"formula": "La4Ni3Pt", "space_group": "Pmm2", "property": "orbital make-up of the electronic states", "method": {"name": "r²SCAN, with Löwdin's projections of the states", "program": "our DFT code", "known_error": "In our tests on 61 crystals, our DFT code and VASP agreed within 0.05 eV on a centre and 1 point on a share nine times in ten, but another choice of orbitals often changes a share by 10 to 60% of itself, and typically moves a centre by 0.1 eV, or by 0.3 for an early metal's d and 0.7 for a metal's p."}, "notes": ["Our DFT code projects the states on free atoms' orbitals, made orthogonal by Löwdin's method, and our own script averages over energy, so counts and shares are approximate.", "A shell's centre is the mean energy of the middle 80% of its filled states, over all its element's atoms, and its marks are the means around their 10% and 90% points. Its count includes its share of the bonds, so a formally empty shell has one too.", "Energies are from the Fermi level, and states are counted down to −12 eV, or −17 for La 5d. A shell may have gaps between its marks, so its centre is a mean and needn't be a level. Weight in a distant band can pull a mark far out, and the centre too.", "Densities of states are of both spins, and are converged to about 5%, except beside narrow peaks and in dips. Those at the Fermi level are averaged over about 0.1 eV, so beside a steep edge they take in its tail.", "The rest of the states lies in shells that aren't named, such as most elements' outer s, or in no orbital, as between the atoms. Most metals' empty p shells aren't projected on, so their neighbours' counts and shares take in part of that weight.", "The d shell of La is wide enough to take in part of the neighbours' states, so its weight in the filled states and at the Fermi level can be too high.", "The f shell of La is empty in the free atom, so its count is mixed in from other states, and its weight in the filled states and at the Fermi level depends much on the projection.", "These states are calculated without spin–orbit coupling, which would split Pt 5d."], "structure": {"cell": {"a": 3.908, "b": 4.429, "c": 10.83}, "sites": [["La", "1a", 0, 0, 0], ["La", "1b", 0, 0.5, 0.2777], ["La", "1c", 0.5, 0, 0.5012], ["La", "1d", 0.5, 0.5, 0.7637], ["Ni", "1a", 0, 0, 0.7057], ["Ni", "1b", 0, 0.5, 0.5628], ["Ni", "1c", 0.5, 0, 0.2232], ["Pt", "1d", 0.5, 0.5, 0.0548]], "relaxed_in": "r²SCAN", "starting_structure": "a calculated one from the Alexandria database"}, "values": {"filled_shells": {"La 5d": {"electrons_per_atom": 2.3, "centre_eV": -2.12, "lower_mark_eV": -4.1, "upper_mark_eV": -0.3}, "La 4f": {"electrons_per_atom": 0.2, "centre_eV": -1.76, "lower_mark_eV": -3.7, "upper_mark_eV": -0.3}, "Ni 3d": {"electrons_per_atom": 8.9, "centre_eV": -1.73, "lower_mark_eV": -2.5, "upper_mark_eV": -1.2}, "Pt 5d": {"electrons_per_atom": 8.9, "centre_eV": -3.64, "lower_mark_eV": -4.3, "upper_mark_eV": -2.5}}, "states_at_the_fermi_level_per_eV_per_atom": 0.76, "mean_states_per_eV_per_atom_in_ranges_from_the_fermi_level": {"−1.5 to 0 eV": 1.17, "−0.3 to 0 eV": 0.72, "0 to 0.3 eV": 0.86, "0 to 1.5 eV": 1.04}, "shares_at_the_fermi_level_percent": {"La 5d": 57, "Ni 3d": 14, "La 4f": 6, "Pt 5d": 2, "the rest": 21}, "states_at_the_fermi_level_per_eV_per_atom_of_its_element": {"La 5d": 0.87, "La 4f": 0.086, "Ni 3d": 0.29, "Pt 5d": 0.12}}, "ground_state": {"method": "r²SCAN", "program": "our DFT code", "energy_above_hull_meV_per_atom": 7, "magnetic_order": "none"}, "notes_on_the_results": {"notes": ["Within 1.5 eV of the Fermi level the density of states, per eV and atom and averaged over about 0.1 eV, is highest (3.83) at the lower end of that range. Within 1.5 eV of the Fermi level it is lowest (0.24) at −0.80 eV."]}, "run_times": {"this_property": ["Our DFT code, r²SCAN single point with density of states (8 atoms, 288 k-points, 1,530-point k-mesh for the density of states): 56 s on 16 vCPUs (AMD EPYC)."]}}